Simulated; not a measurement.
{"formula": "CaCo2Ga", "space_group": "R-3m", "property": "relaxed structure and formation energy", "method": {"name": "r²SCAN", "program": "dft", "known_error": "On magnetic metals in our tests, it missed measured formation enthalpies by 0.08 eV per atom and volumes by 2% on average. Its competing phases and elements may have used any of our builds. Put on one zero, their energies agreed within 0.13 meV per atom in nine of ten, but about one magnetic run in fifty ended in another state."}, "notes": ["A learned potential took the relaxation's first steps, and DFT finished it. No distortion of lower symmetry was looked for, except any that an order of spins or orbitals brings, so the crystal may be unstable against one.", "The hull is built from a list of measured and predicted phases of these elements, in the same method. Most of those were relaxed by a learned potential and then loosely by DFT, which in a few left the potential's cell as it was.", "In our tests the cohesive energies of 22 transition metals missed by 0.4 eV per atom on average, and a compound carries its elements' errors in proportion.", "The states at the Fermi level are averaged over about 0.1 eV.", "The formation energy is relative to fcc Ca, ferromagnetic fcc Co (lower in r²SCAN than its usual form) and α-Ga.", "Our list of phases has no other structure of this formula, so none was compared.", "r²SCAN puts the magnetic metals Cr, Fe and Co too low in energy beside many of their compounds, so one that has been made can seem unstable, most of all where that element is among its competing phases. In our tests, the formation energies of CoSb, Co₂P, Zr₂Co, HfCo₂, FeGe, FeSi and Cr₃Si lay about 0.1 to 0.2 eV per atom above measured ones, but those of Pt's alloys with Cr or Fe (CrPt₃, FePt, FePt₃ and Fe₃Pt) lay about as far below.", "r²SCAN can give a metal moments that are too large, or that the real one lacks, and can choose the wrong order."], "caution": "Some of these results are doubtful; see the notes after them.", "structure": {"cell": {"a": 4.132, "c": 15.286}, "sites": [["Ca", "3a", 0, 0, 0], ["Co", "6c", 0, 0, 0.1794], ["Ga", "3b", 0, 0, 0.5]], "relaxed_in": "r²SCAN", "before_relaxation": {"source": "a calculated one from the Alexandria database", "space_group": "R-3m", "cell": {"a": 4.163, "c": 15.189}, "sites": [["Ca", "3a", 0, 0, 0], ["Co", "6c", 0, 0, 0.1801], ["Ga", "3b", 0, 0, 0.5]]}}, "values": {"formation_energy_eV_per_atom": -0.166, "energy_above_hull_meV_per_atom": 101, "cohesive_energy_eV_per_atom": 3.76, "band_gap_eV": 0.0, "states_at_fermi_level_per_eV_per_atom": 0.37, "unenhanced_sommerfeld_coefficient_mJ_per_K2_per_mol_of_atoms": 0.87, "density_g_per_cm3": 5.02, "volume_Å3_per_atom": 18.83, "magnetic_order": "antiferromagnetic", "kind_of_order_is_decided_in_this_method": false, "net_moment_μB_per_formula_unit": 0.0, "dimensions_of_bonding": 3, "is_polar": false, "nearest_neighbours_Å": {"Co–Ga": 2.39, "Ca–Co": 2.74}, "neighbours": {"Ca": "8 Co (2 at 2.74 and 6 at 3.35 Å, the nearest two 180° apart) and 6 Ga at 3.49 Å", "Co": "3 Ga at 2.39 Å, 3 Co at 2.42 Å and 4 Ca (1 at 2.74 and 3 at 3.35 Å)", "Ga": "6 Co at 2.39 Å and 6 Ca at 3.49 Å [distorted icosahedron]"}, "lowest_mixture_of_other_formulas": [{"formula": "CaGa", "space_group": "Cmcm", "share_of_atoms": 0.5, "formation_energy_eV_per_atom": -0.534, "structure_is_from": "the Materials Project"}, {"formula": "Co", "share_of_atoms": 0.5}], "energy_above_that_mixture_meV_per_atom": 101}, "notes_on_the_results": {"notes": ["The magnetic order is undecided, since the lowest states are too close to rank with confidence."]}, "run_times": {"relaxation_and_ground_state": ["The learned potential PET-OMat, first guess at the structure, which DFT may not use (4 atoms): 8 s on 4 vCPUs (AMD EPYC).", "r²SCAN single point, 9 runs: from 7 s (4 atoms, 675 k-points, light settings) to 15 s (4 atoms, 675 k-points, spin-polarised, light settings) on 4 vCPUs (AMD EPYC), summing to 1.7 min.", "r²SCAN single point, 6 runs (spin-polarised): from 7 s (8 atoms, 392 k-points, light settings) to 32 s (16 atoms, 216 k-points, light settings) on 16 vCPUs, summing to 99 s.", "r²SCAN relaxation, 5 runs (spin-polarised): from 9 s (8 atoms, 338 k-points, 4 steps) to 33 s (4 atoms, 3,125 k-points, 4 steps) on 16 vCPUs, summing to 88 s.", "r²SCAN single point with band energies (8 atoms, 1,728 k-points, bands at 180 k-points, spin-polarised): 25 s on 16 vCPUs (Intel Xeon).", "Together these used 64 vCPU-minutes."]}}